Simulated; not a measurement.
{"material": "monolayer ZrSe₂ on W(100)", "family": "contacts to monolayer semiconductors", "design": {"channel": "ZrSe2", "contact": "W", "face": "(100)"}, "system": "monolayer ZrSe₂ on W(100)", "channel": "ZrSe₂", "contact": "W", "contact_structure": "bcc", "contact_face": "(100)", "method": "One unstrained sheet on a slab of the contact, relaxed in r²SCAN+rVV10 by our DFT code, with 0.1 eV of Gaussian smearing, from a structure that the learned potential PET-MAD had chosen and relaxed. The free sheet's HSE06 band edges, with spin–orbit shifts from r²SCAN in VASP, are placed by the electrostatic potential at the sheet's innermost atoms. The values are the cells' weighted mean.", "check_against_measurements": {"summary": "Against published spectra of 18 monolayers on clean conductors (such as those of Bruix et al.), hole barriers were 0.20 eV off (root mean square, and 0.64 at worst), and the change from one channel to another 0.13 eV off, while three monolayer transistors' electron barriers (Xing et al. and Liu et al.) were 0.16 to 0.63 eV under the calculated ones. The change from one contact to another is much less sure: in those spectra it was 0.23 eV off, no better than predicting no change (0.20), and in devices, mostly of thicker flakes that were calculated as one sheet, it was 0.34 eV off against 0.42, a gain that rests on one laboratory's series, with only 5 of 14 large calculated changes measured at half their size or more. One more measured contact gave no result, as its relaxation didn't settle. A later comparison, with one spectrum each of MoSSe, WSSe, PtTe₂, phosphorene, arsenene and PbI₂ (such as that of Sakano et al.), was worse: their hole barriers were 0.38 eV off (0.73 for phosphorene), and a change of channel 0.41 eV, against 0.73 for predicting none. Beyond those, only the dichalcogenides of Mo and W, PtSe₂, InSe and GaSe were compared. The other properties, the metallic compounds and most of the other contacts weren't.", "properties": {"electron barrier": {"bar": "missed, with an error of 0.23 eV in a change of contact in spectra, against 0.20 for predicting no change, though it met the bar in devices and, over all the spectra, for a change of channel", "least_change_taken_as_resolved": "0.45 eV"}, "hole barrier": {"bar": "missed, with an error of 0.23 eV in a change of contact in spectra, against 0.20 for predicting no change, though it met the bar in devices and, over all the spectra, for a change of channel", "least_change_taken_as_resolved": "0.45 eV"}}, "failed": {"a barrier's change between two contacts, against spectra": "an error in a change of 0.23 eV, against a bar of 0.40 and 0.20 for predicting no change, though it beat that against devices"}}, "limits": "This is an ideal, clean and static contact to an undoped sheet, unlike a metal that is evaporated straight onto one. The free sheet's edges are moved rigidly, which leaves out the contact's screening of the gap and the mixing of their states. Barriers read from transistors can be far lower. Only Fe, Co and Ni have spin, and no charge density wave is looked for. The sheet can shift one thin slab's work function by up to about 0.3 eV.", "caution": "Some of these results are doubtful; see the notes after them.", "definitions": "The electron barrier is the sheet's conduction edge less the Fermi level, and the hole barrier the Fermi level less its valence edge. The spacing is between the two facing planes of atoms. The work of separation parts the two without letting either relax.", "free_sheet": {"lattice_A": [3.792, 3.792], "ionisation_energy_eV": 6.015, "electron_affinity_eV": 4.972}, "values": {"electron_barrier_eV": 0.356, "hole_barrier_eV": 0.687, "work_function_of_slab_underside_eV": 4.257, "vacuum_level_change_on_adding_sheet_eV": 0.796, "rigid_work_of_separation_J_per_m2": 2.318, "spacing_between_outer_planes_A": 2.057}, "cells": [{"contact_thickness": "6 planes", "contact_strains": [0.0389, -0.0403], "area_A2": 99.64, "weight": 0.5, "values": {"electron_barrier_eV": 0.321, "hole_barrier_eV": 0.721, "work_function_of_slab_underside_eV": 4.273, "vacuum_level_change_on_adding_sheet_eV": 0.775, "rigid_work_of_separation_J_per_m2": 2.183, "spacing_between_outer_planes_A": 2.306}, "largest_force_eV_per_A": 0.032, "structure_from_learned_potential": {"cell_A": [[0.0, 6.568, 0.0], [-15.169, 0.0, 0.0], [0.0, 0.0, 27.3]], "symbols": ["Zr", "Se", "Se", "Zr", "Se", "Se", "Zr", "Se", "Se", "Zr", "Se", "Se", "Zr", "Se", "Se", "Zr", "Se", "Se", "Zr", "Se", "Se", "Zr", "Se", "Se", "W", "W", "W", "W", "W", "W", "W", "W", "W", "W", "W", "W", "W", "W", "W", "W", "W", "W", "W", "W", "W", "W", "W", "W", "W", "W", "W", "W", "W", "W", "W", "W", "W", "W", "W", "W", "W", "W", "W", "W", "W", "W", "W", "W", "W", "W", "W", "W", "W", "W", "W", "W", "W", "W", "W", "W", "W", "W", "W", "W"], "positions_A": [[-14.093, 5.695, 18.75], [-14.011, 7.884, 20.282], [-12.147, 6.768, 17.151], [-15.866, 8.969, 18.716], [-15.975, 11.159, 20.263], [-13.976, 10.115, 16.983], [-10.197, 5.696, 18.751], [-10.276, 7.886, 20.282], [-8.279, 6.802, 17.058], [-12.147, 8.991, 18.697], [-12.144, 11.175, 20.248], [-10.314, 10.12, 16.982], [-6.419, 5.698, 18.709], [-6.498, 7.882, 20.261], [-4.56, 6.843, 16.972], [-8.426, 8.972, 18.713], [-8.314, 11.159, 20.265], [-6.476, 10.058, 17.136], [-2.706, 5.7, 18.706], [-2.622, 7.882, 20.263], [-0.844, 6.805, 17.055], [-4.56, 8.979, 18.795], [-4.559, 11.179, 20.3], [-2.647, 10.058, 17.138], [-12.137, 3.328, 14.837], [-9.162, 3.297, 14.695], [-6.085, 3.287, 14.651], [-3.015, 3.285, 14.651], [0.06, 3.292, 14.692], [-12.134, -0.003, 14.65], [-9.068, 0.0, 14.657], [-6.038, 0.028, 14.773], [-3.063, 0.031, 14.777], [-0.033, 0.004, 14.659], [-10.622, 4.914, 13.247], [-7.581, 4.925, 13.253], [-4.548, 4.949, 13.278], [-1.516, 4.926, 13.253], [-13.644, 4.916, 13.247], [-10.622, 1.654, 13.264], [-7.581, 1.636, 13.248], [-4.548, 1.626, 13.254], [-1.517, 1.635, 13.248], [-13.643, 1.653, 13.264], [-9.102, 0.0, 11.579], [-6.068, 0.0, 11.579], [-3.034, 0.0, 11.579], [-15.169, 0.0, 11.579], [-12.135, 0.0, 11.579], [-9.102, 3.284, 11.579], [-6.068, 3.284, 11.579], [-3.034, 3.284, 11.579], [-15.169, 3.284, 11.579], [-12.135, 3.284, 11.579], [-7.585, 1.642, 10.071], [-4.551, 1.642, 10.071], [-1.517, 1.642, 10.071], [-13.652, 1.642, 10.071], [-10.618, 1.642, 10.071], [-7.585, 4.926, 10.071], [-4.551, 4.926, 10.071], [-1.517, 4.926, 10.071], [-13.652, 4.926, 10.071], [-10.618, 4.926, 10.071], [-6.068, 3.284, 8.391], [-3.034, 3.284, 8.391], [0.0, 3.284, 8.391], [-12.135, 3.284, 8.391], [-9.102, 3.284, 8.391], [-6.068, 0.0, 8.391], [-3.034, 0.0, 8.391], [0.0, 0.0, 8.391], [-12.135, 0.0, 8.391], [-9.102, 0.0, 8.391], [-4.551, 4.926, 7.0], [-1.517, 4.926, 7.0], [-13.652, 4.926, 7.0], [-10.618, 4.926, 7.0], [-7.585, 4.926, 7.0], [-4.551, 1.642, 7.0], [-1.517, 1.642, 7.0], [-13.652, 1.642, 7.0], [-10.618, 1.642, 7.0], [-7.585, 1.642, 7.0]]}, "structure_after_dft": {"cell_A": [[0.0, 6.568, 0.0], [-15.169, 0.0, 0.0], [0.0, 0.0, 27.3]], "symbols": ["Zr", "Se", "Se", "Zr", "Se", "Se", "Zr", "Se", "Se", "Zr", "Se", "Se", "Zr", "Se", "Se", "Zr", "Se", "Se", "Zr", "Se", "Se", "Zr", "Se", "Se", "W", "W", "W", "W", "W", "W", "W", "W", "W", "W", "W", "W", "W", "W", "W", "W", "W", "W", "W", "W", "W", "W", "W", "W", "W", "W", "W", "W", "W", "W", "W", "W", "W", "W", "W", "W", "W", "W", "W", "W", "W", "W", "W", "W", "W", "W", "W", "W", "W", "W", "W", "W", "W", "W", "W", "W", "W", "W", "W", "W"], "positions_A": [[-14.053, 5.88, 18.67], [-14.027, 8.03, 20.256], [-12.149, 6.994, 17.095], [-15.89, 9.098, 18.674], [-15.95, 11.31, 20.185], [-13.949, 10.25, 16.966], [-10.236, 5.884, 18.666], [-10.26, 8.031, 20.256], [-8.289, 6.964, 17.009], [-12.144, 9.132, 18.702], [-12.143, 11.358, 20.207], [-10.337, 10.25, 16.964], [-6.428, 5.843, 18.661], [-6.432, 8.062, 20.137], [-4.558, 6.898, 16.907], [-8.398, 9.099, 18.673], [-8.34, 11.312, 20.182], [-6.578, 10.274, 17.03], [-2.691, 5.842, 18.662], [-2.688, 8.062, 20.138], [-0.832, 6.963, 17.009], [-4.56, 9.173, 18.508], [-4.56, 11.27, 20.188], [-2.541, 10.273, 17.033], [-12.137, 3.351, 14.866], [-9.216, 3.294, 14.68], [-5.963, 3.283, 14.66], [-3.14, 3.284, 14.66], [0.116, 3.292, 14.677], [-12.129, 0.001, 14.644], [-9.058, 0.023, 14.647], [-6.028, 0.019, 14.732], [-3.066, 0.018, 14.74], [-0.052, 0.025, 14.647], [-10.626, 4.928, 13.231], [-7.585, 4.924, 13.256], [-4.55, 4.964, 13.232], [-1.517, 4.924, 13.255], [-13.644, 4.931, 13.233], [-10.623, 1.648, 13.248], [-7.577, 1.653, 13.249], [-4.55, 1.596, 13.207], [-1.524, 1.654, 13.248], [-13.647, 1.646, 13.249], [-9.102, 0.0, 11.607], [-6.068, 0.0, 11.607], [-3.034, 0.0, 11.607], [-15.169, 0.0, 11.607], [-12.135, 0.0, 11.607], [-9.102, 3.284, 11.607], [-6.068, 3.284, 11.607], [-3.034, 3.284, 11.607], [-15.169, 3.284, 11.607], [-12.135, 3.284, 11.607], [-7.585, 1.642, 10.081], [-4.551, 1.642, 10.081], [-1.517, 1.642, 10.081], [-13.652, 1.642, 10.081], [-10.618, 1.642, 10.081], [-7.585, 4.926, 10.081], [-4.551, 4.926, 10.081], [-1.517, 4.926, 10.081], [-13.652, 4.926, 10.081], [-10.618, 4.926, 10.081], [-6.068, 3.284, 8.444], [-3.034, 3.284, 8.444], [0.0, 3.284, 8.444], [-12.135, 3.284, 8.444], [-9.102, 3.284, 8.444], [-6.068, 0.0, 8.444], [-3.034, 0.0, 8.444], [0.0, 0.0, 8.444], [-12.135, 0.0, 8.444], [-9.102, 0.0, 8.444], [-4.551, 4.926, 7.052], [-1.517, 4.926, 7.052], [-13.652, 4.926, 7.052], [-10.618, 4.926, 7.052], [-7.585, 4.926, 7.052], [-4.551, 1.642, 7.052], [-1.517, 1.642, 7.052], [-13.652, 1.642, 7.052], [-10.618, 1.642, 7.052], [-7.585, 1.642, 7.052]]}}, {"contact_thickness": "7 planes", "contact_strains": [0.0389, -0.0403], "area_A2": 99.64, "weight": 0.5, "values": {"electron_barrier_eV": 0.39, "hole_barrier_eV": 0.652, "work_function_of_slab_underside_eV": 4.241, "vacuum_level_change_on_adding_sheet_eV": 0.817, "rigid_work_of_separation_J_per_m2": 2.453, "spacing_between_outer_planes_A": 1.808}, "largest_force_eV_per_A": 0.019, "structure_from_learned_potential": {"cell_A": [[0.0, 6.568, 0.0], [-15.169, 0.0, 0.0], [0.0, 0.0, 28.486]], "symbols": ["Zr", "Se", "Se", "Zr", "Se", "Se", "Zr", "Se", "Se", "Zr", "Se", "Se", "Zr", "Se", "Se", "Zr", "Se", "Se", "Zr", "Se", "Se", "Zr", "Se", "Se", "W", "W", "W", "W", "W", "W", "W", "W", "W", "W", "W", "W", "W", "W", "W", "W", "W", "W", "W", "W", "W", "W", "W", "W", "W", "W", "W", "W", "W", "W", "W", "W", "W", "W", "W", "W", "W", "W", "W", "W", "W", "W", "W", "W", "W", "W", "W", "W", "W", "W", "W", "W", "W", "W", "W", "W", "W", "W", "W", "W", "W", "W", "W", "W", "W", "W", "W", "W", "W", "W"], "positions_A": [[-15.465, 3.75, 19.914], [-15.563, 5.922, 21.419], [-13.638, 4.78, 17.998], [-17.515, 6.956, 19.853], [-17.392, 9.159, 21.402], [-15.49, 8.134, 18.322], [-11.818, 3.757, 19.899], [-11.701, 5.922, 21.423], [-9.763, 4.798, 18.257], [-13.63, 6.896, 19.843], [-13.631, 9.14, 21.434], [-11.769, 8.129, 18.318], [-7.94, 3.61, 19.872], [-7.931, 5.845, 21.452], [-6.048, 4.857, 18.359], [-9.747, 6.972, 19.881], [-9.875, 9.181, 21.403], [-7.904, 8.037, 18.084], [-4.138, 3.608, 19.861], [-4.156, 5.842, 21.438], [-2.314, 4.781, 18.234], [-6.051, 7.027, 19.966], [-6.038, 9.188, 21.486], [-4.201, 8.031, 18.084], [-12.121, 3.314, 16.36], [-9.067, 3.283, 16.308], [-6.069, 3.32, 16.337], [-3.071, 3.277, 16.304], [-0.014, 3.323, 16.365], [-12.166, 0.007, 16.329], [-9.124, -0.01, 16.322], [-6.064, 0.154, 16.448], [-3.005, -0.013, 16.319], [0.028, 0.008, 16.333], [-10.645, 4.916, 14.804], [-7.588, 4.933, 14.846], [-4.544, 4.932, 14.843], [-1.488, 4.916, 14.801], [-13.651, 4.923, 14.788], [-10.594, 1.632, 14.82], [-7.565, 1.641, 14.792], [-4.567, 1.639, 14.79], [-1.537, 1.632, 14.82], [-13.65, 1.654, 14.858], [-9.102, 0.0, 13.202], [-6.068, 0.0, 13.202], [-3.034, 0.0, 13.202], [-15.169, 0.0, 13.202], [-12.135, 0.0, 13.202], [-9.102, 3.284, 13.202], [-6.068, 3.284, 13.202], [-3.034, 3.284, 13.202], [-15.169, 3.284, 13.202], [-12.135, 3.284, 13.202], [-7.585, 1.642, 11.618], [-4.551, 1.642, 11.618], [-1.517, 1.642, 11.618], [-13.652, 1.642, 11.618], [-10.618, 1.642, 11.618], [-7.585, 4.926, 11.618], [-4.551, 4.926, 11.618], [-1.517, 4.926, 11.618], [-13.652, 4.926, 11.618], [-10.618, 4.926, 11.618], [-6.068, 3.284, 10.058], [-3.034, 3.284, 10.058], [0.0, 3.284, 10.058], [-12.135, 3.284, 10.058], [-9.102, 3.284, 10.058], [-6.068, 0.0, 10.058], [-3.034, 0.0, 10.058], [0.0, 0.0, 10.058], [-12.135, 0.0, 10.058], [-9.102, 0.0, 10.058], [-4.551, 4.926, 8.408], [-1.517, 4.926, 8.408], [-13.652, 4.926, 8.408], [-10.618, 4.926, 8.408], [-7.585, 4.926, 8.408], [-4.551, 1.642, 8.408], [-1.517, 1.642, 8.408], [-13.652, 1.642, 8.408], [-10.618, 1.642, 8.408], [-7.585, 1.642, 8.408], [-3.034, 0.0, 7.0], [-15.169, 0.0, 7.0], [-12.135, 0.0, 7.0], [-9.102, 0.0, 7.0], [-6.068, 0.0, 7.0], [-3.034, 3.284, 7.0], [-15.169, 3.284, 7.0], [-12.135, 3.284, 7.0], [-9.102, 3.284, 7.0], [-6.068, 3.284, 7.0]]}, "structure_after_dft": {"cell_A": [[0.0, 6.568, 0.0], [-15.169, 0.0, 0.0], [0.0, 0.0, 28.486]], "symbols": ["Zr", "Se", "Se", "Zr", "Se", "Se", "Zr", "Se", "Se", "Zr", "Se", "Se", "Zr", "Se", "Se", "Zr", "Se", "Se", "Zr", "Se", "Se", "Zr", "Se", "Se", "W", "W", "W", "W", "W", "W", "W", "W", "W", "W", "W", "W", "W", "W", "W", "W", "W", "W", "W", "W", "W", "W", "W", "W", "W", "W", "W", "W", "W", "W", "W", "W", "W", "W", "W", "W", "W", "W", "W", "W", "W", "W", "W", "W", "W", "W", "W", "W", "W", "W", "W", "W", "W", "W", "W", "W", "W", "W", "W", "W", "W", "W", "W", "W", "W", "W", "W", "W", "W", "W"], "positions_A": [[-15.63, 3.706, 19.848], [-15.561, 5.892, 21.326], [-13.651, 4.77, 17.934], [-17.439, 6.968, 19.754], [-17.466, 9.135, 21.346], [-15.522, 8.151, 18.241], [-11.671, 3.706, 19.845], [-11.74, 5.892, 21.326], [-9.739, 4.784, 18.204], [-13.651, 6.899, 19.686], [-13.65, 9.185, 21.264], [-11.779, 8.15, 18.24], [-7.886, 3.652, 19.791], [-7.995, 5.86, 21.393], [-6.066, 4.911, 18.282], [-9.862, 6.97, 19.756], [-9.834, 9.137, 21.346], [-7.846, 8.034, 18.029], [-4.243, 3.652, 19.789], [-4.135, 5.859, 21.394], [-2.388, 4.781, 18.202], [-6.064, 6.971, 20.023], [-6.064, 9.144, 21.476], [-4.286, 8.032, 18.03], [-12.126, 3.35, 16.328], [-9.027, 3.304, 16.291], [-6.068, 3.079, 16.449], [-3.109, 3.304, 16.291], [-0.01, 3.35, 16.329], [-12.169, -0.03, 16.328], [-9.109, -0.004, 16.303], [-6.067, 0.208, 16.426], [-3.026, -0.005, 16.303], [0.034, -0.03, 16.328], [-10.637, 4.92, 14.792], [-7.579, 4.922, 14.844], [-4.556, 4.922, 14.843], [-1.498, 4.92, 14.792], [-13.652, 4.925, 14.759], [-10.595, 1.639, 14.808], [-7.573, 1.638, 14.758], [-4.562, 1.638, 14.758], [-1.54, 1.639, 14.808], [-13.652, 1.64, 14.84], [-9.102, 0.0, 13.213], [-6.068, 0.0, 13.213], [-3.034, 0.0, 13.213], [-15.169, 0.0, 13.213], [-12.135, 0.0, 13.213], [-9.102, 3.284, 13.213], [-6.068, 3.284, 13.213], [-3.034, 3.284, 13.213], [-15.169, 3.284, 13.213], [-12.135, 3.284, 13.213], [-7.585, 1.642, 11.646], [-4.551, 1.642, 11.646], [-1.517, 1.642, 11.646], [-13.652, 1.642, 11.646], [-10.618, 1.642, 11.646], [-7.585, 4.926, 11.646], [-4.551, 4.926, 11.646], [-1.517, 4.926, 11.646], [-13.652, 4.926, 11.646], [-10.618, 4.926, 11.646], [-6.068, 3.284, 10.077], [-3.034, 3.284, 10.077], [0.0, 3.284, 10.077], [-12.135, 3.284, 10.077], [-9.102, 3.284, 10.077], [-6.068, 0.0, 10.077], [-3.034, 0.0, 10.077], [0.0, 0.0, 10.077], [-12.135, 0.0, 10.077], [-9.102, 0.0, 10.077], [-4.551, 4.926, 8.46], [-1.517, 4.926, 8.46], [-13.652, 4.926, 8.46], [-10.618, 4.926, 8.46], [-7.585, 4.926, 8.46], [-4.551, 1.642, 8.46], [-1.517, 1.642, 8.46], [-13.652, 1.642, 8.46], [-10.618, 1.642, 8.46], [-7.585, 1.642, 8.46], [-3.034, 0.0, 7.057], [-15.169, 0.0, 7.057], [-12.135, 0.0, 7.057], [-9.102, 0.0, 7.057], [-6.068, 0.0, 7.057], [-3.034, 3.284, 7.057], [-15.169, 3.284, 7.057], [-12.135, 3.284, 7.057], [-9.102, 3.284, 7.057], [-6.068, 3.284, 7.057]]}}], "notes_on_the_results": {"notes": ["the sheet is bound by over 2 J/m², so mixed states probably fill its gap, and the barriers only say where the free sheet's edges would lie"]}, "run_times": ["starting structure from the learned potential PET-MAD, 2 runs (84 to 94 atoms): 44 to 45 s each on 16 vCPUs (AMD EPYC).", "r²SCAN+rVV10 relaxation in our DFT code, 2 runs (84 to 94 atoms): 1,777 to 1,851 s each on 16 vCPUs (AMD EPYC).", "r²SCAN+rVV10 single point in our DFT code, 2 runs (84 to 94 atoms): 238 to 250 s each on 60 vCPUs (AMD EPYC).", "r²SCAN+rVV10 single points on the whole and its two parts in our DFT code, 2 runs (84 to 94 atoms): 382 to 405 s each on 16 vCPUs (AMD EPYC)."]}